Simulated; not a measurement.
{"subject": "A step of wet etching: the Ti–O bond of Ti(OH)₃–OTi(OH)₃, attacked in water by OH⁻, with no further water molecules", "context": "The cluster is a free molecule that stands for one site of TiO₂, with no lattice to hold it. A metal starts with at most four neighbours here, fewer than it has in many solids, and so may react far more easily than its film. Its levels include its uptake of water, which is taken to be fast, so they aren't like for like with a nonmetal's. It can take up only the case's own few waters, which it shares with any second metal, so it may still have too few. The etchant is met in TMAH, KOH and ammonia baths. Clusters and etchants are crossed systematically, so this needn't be a workable etch, and one step's rate isn't a film's etch rate.", "cluster_smiles": "[OH][Ti]([OH])([OH])[O:2][Ti:1]([OH])([OH])[OH]", "etchant_smiles": "[OH-:3]", "numbered_atoms": "1 is the centre, 2 leaves it, and 3 or an atom like it attacks. Protons on N, O, S and halogens are free to move, so the names are of the starting forms.", "total_charge": -1, "method": {"search": "A learned potential (OrbMol-v2), with a correction for the solvent that we fitted to DFT, searched at random for the complexes, intermediates and saddles, with protons passing directly or by way of the other molecules. It kept only paths on which the named etchant breaks the named bond, though a water may bind the centre too, and which leave the cluster's other bonds whole. So an attack by another of the molecules, on another bond or on a capping group may be faster. It also left out structures with a further bridge to a metal, which can be much lower. Most of that search ran on a quicker network that we taught to copy the potential, which then refined the lowest. A second search tried more of the waters on each metal, and other ways of sharing them and their protons, at the minima and saddles of the likelier paths, and a third did so again at those that then seemed to decide the barrier. DFT converged those that seemed clearly lower, and ωB97M-V chose among them. B3LYP-D4 binds each of a metal's ligands about 10 kJ/mol more weakly than ωB97M-V. That, and its liking for H₃O⁺, were then allowed for in choosing those forms, the paths and the side wells. All structures are closed shells, so no path by way of radicals, or of the solid's own electrons and holes, was searched.", "structures_and_vibrations": "B3LYP-D4 in PySCF, in a C-PCM continuum of water with SMD's radii (but at least 2 Å for metals), then converged the lowest candidates, followed each saddle downhill to both its ends by relaxations in short steps, and gave the vibrations, by differences of its forces. Its basis is def2-SVP on H to F, and def2-TZVP on heavier atoms without the main groups' f functions, with diffuse functions on N, chalcogens and halogens. Every structure, vibration and energy here is from DFT or beyond. ", "energies": "Final energies are single points by PySCF, in the def2-TZVPD basis with density fitting, in SMD's continuum of water at 25 °C, with SMD18's radii for Br and I and at least 2 Å for each metal. Elements past Kr have def2's scalar-relativistic core potentials, and there is no other relativity, no spin–orbit coupling and no counterpoise correction. The second continuum is C-PCM, with 1.2 times the van der Waals radii (1.32 Å for H, and at least 2.4 Å for metals) and no surface tensions. The values in a vacuum are on the same structures. There most ions with two or more negative charges don't bind their last electrons, which only the basis holds in. CCSD(T) is a composite estimate of its basis limit in a vacuum, with ωB97M-V's solvation energy added: Hartree–Fock in quadruple zeta, MP2's correlation extrapolated from triple and quadruple zeta (both by PySCF), and Psi4's DLPNO-CCSD(T) less its local MP2 in triple zeta, with its normal cut-offs, but for a tight one on pairs and looser ones on triples. The bases are jun-cc-pV(n+d)Z for H, B to F and Al to Cl, cc-pwCVnZ for the d block, and aug-cc-pwCVnZ less its highest diffuse shell for the heavier p block, with core potentials from Cu on. The d block's outer cores and the heavier p block's d shells are correlated, and other cores are frozen. On 14 small reactions of ours, the local approximation was 0.014 eV (0.6% of their mean size) from canonical CCSD(T) on average, and at most 0.04 eV (3%), and bound every complex a little too weakly.", "charges_and_bond_orders": "Charges, Wiberg's bond orders (both in intrinsic atomic orbitals) and frontier levels are ωB97M-V's in SMD. Atoms are numbered by their lines in that point's own structure, and angles are in degrees.", "free_energies": "A free energy adds to each method's energy the zero-point and thermal terms of a rigid rotor and harmonic oscillator, with Grimme's free-rotor entropy for soft modes, at 1 mol/L. Each state is the lowest arrangement that was found for it, with no symmetry number or entropy of conformers, so values are for one bond. Changes of conformer and of hydrogen bonds, the moves of protons away from an intermediate's centre or within the reactants' and products' complexes, and a metal's uptake of water are all taken to be fast.", "barriers_and_rates": "The barrier is the largest rise in free energy along the path, from the separate reactants, their complex, or any intermediate that is reached before that rise's top. B3LYP-D4, with estimated thermal terms, judges which minima off the path are so reached. But where such a minimum seemed deep enough to raise the barrier, and its way in lay within about 30 kJ/mol of that top, ωB97M-V at 25 °C settles it for all methods. Every method's barrier is along the path that is lowest by ωB97M-V, which needn't be its own lowest. Rates are Eyring's, with no tunnelling or recrossing. The continuum is that of pure water at 25 °C at every temperature, which is a rough stand-in for a hot or concentrated bath, and its own entropy is counted in the energy. Bringing molecules together costs a gas's entropy here, so a barrier from the separate reactants probably grows too fast with temperature, by roughly 15 kJ/mol in 100 K, and these rates give no reliable activation energy."}, "known_errors": "These calculations missed their check against measurements, in every method. On 31 measured rates of molecules in water, ωB97M-V's barriers are 13 kJ/mol (17%) off on average, which is over a hundredfold in rate. It orders 49 of 53 clearly different pairs of molecules' rates rightly, but its differences are about as far off as the measured ones are large. Against 19 etch rates of Si, Ge and their compounds, each taken as one site's barrier, it's 27 kJ/mol (30%) off, and orders only 16 of 21 clear pairs rightly, so it doesn't predict selectivities. Its 22 activation energies are 30 kJ/mol (51%) too low on average. No molecule tested an oxidation, fluoride's attack on Si, or any bond of Si or Ge but Si–O, and nothing tested HfO₂, ZrO₂, a low-k film or any III–V compound but AlN. For metals, ωB97M-V's barriers are 15 kJ/mol (29%) too low on average for eight exchanges on dissolved Al and Ga. Against nine etch rates of metals' oxides they are 44 (54%) too low, and order only 8 of 14 clear pairs rightly. The continuum alone hydrates a small ion too weakly, so with few waters the separate reactants lie too high, by tens of kJ/mol where there are none, and the levels above them are too low. The barrier can still be much higher, with so little water to carry a proton or hydrate the group that leaves. Water's own path also runs in such a bath, so a barrier above water's doesn't mean that this etchant slows the step. In our own tests, three new searches in place of the one, with an earlier and less thorough way of following them up, moved 102 barriers by 4 kJ/mol (6%) on average, 13 of them by over 10, and by at most 26. Converging and vibrating the structures again in a triple-zeta basis on every atom moved 21 smaller cases' barriers by 1.2 kJ/mol (1.4%) on average, and by at most 4. The forces leave out the grid's response. Adding it, on a finer grid, moved 34 structures' free energies by 0.3 kJ/mol on average (0.4% of a typical barrier), and by at most 3.", "separate_reactants": {"about": "The zero of every level is the cluster alone at 1 mol/L, and the etchant together with its waters at 1 mol/L, each in the continuum. Its metal has taken up no more water there, so the other levels include any that it then binds.", "cluster": {"centre": "Ti6", "centre's_charge": 1.53, "centre's_neighbours": [{"atoms": "Ti6–O5", "group": "O(Ti), which leaves", "length_ang": 1.803, "bond_order": 0.99, "charge": -0.75, "hydrogen_bonds_accepted": 0}, {"atoms": "Ti6–O7", "group": "OH", "length_ang": 1.813, "bond_order": 0.99, "charge": -0.79, "hydrogen_bonds_accepted": 0, "angle_from_the_leaving_atom": 113}, {"atoms": "Ti6–O8", "group": "OH", "length_ang": 1.843, "bond_order": 0.87, "charge": -0.8, "hydrogen_bonds_accepted": 1, "angle_from_the_leaving_atom": 102}, {"atoms": "Ti6–O9", "group": "OH", "length_ang": 1.822, "bond_order": 0.96, "charge": -0.8, "hydrogen_bonds_accepted": 0, "angle_from_the_leaving_atom": 112}], "highest_filled_eV": -11.124, "lowest_empty_eV": 0.459}, "etchant_with_its_waters": {"molecules": "OH⁻", "highest_filled_eV": -9.125}}, "mechanism": "hydrolysis, in which the metal's uptake of water isn't counted as a step of its own", "lowest_path_found": [{"point": "the reactants' complex", "molecules": "Ti₂H₅O₇⁻ + H₂O", "free_energy_at_25_C_kJ_per_mol": {"ωB97M-V": -89.9, "PBE0-D3(BJ)": -94.2, "r²SCAN-D4": -97.9, "LC-ωPBE-D3(BJ)": -89.6, "ωB97M-V in C-PCM": -124.1}, "energy_without_thermal_terms_by_ωB97M-V_kJ_per_mol": -142.4, "centre": "Ti6", "centre's_charge": 1.41, "centre's_neighbours": [{"atoms": "Ti6–O5", "group": "O(Ti), which leaves", "length_ang": 1.899, "bond_order": 0.69, "charge": -0.79, "hydrogen_bonds_accepted": 0}, {"atoms": "Ti6–O7", "group": "O", "length_ang": 1.684, "bond_order": 1.64, "charge": -0.81, "hydrogen_bonds_accepted": 1, "angle_from_the_leaving_atom": 109}, {"atoms": "Ti6–O8", "group": "OH", "length_ang": 1.869, "bond_order": 0.83, "charge": -0.87, "hydrogen_bonds_accepted": 0, "angle_from_the_leaving_atom": 111}, {"atoms": "Ti6–O9", "group": "OH", "length_ang": 1.887, "bond_order": 0.77, "charge": -0.87, "hydrogen_bonds_accepted": 1, "angle_from_the_leaving_atom": 104}]}, {"point": "saddle 1", "what": "Between the two ends of its descents, Ti6–O5 breaks.", "unstable_mode_per_cm": "102i", "that_mode_mostly_changes": ["O5–Ti6"], "free_energy_at_25_C_kJ_per_mol": {"ωB97M-V": -58.6, "PBE0-D3(BJ)": -55.9, "r²SCAN-D4": -62.4, "LC-ωPBE-D3(BJ)": -56.6, "ωB97M-V in C-PCM": -93.3}, "energy_without_thermal_terms_by_ωB97M-V_kJ_per_mol": -105.3, "centre": "Ti6", "centre's_charge": 1.5, "centre's_neighbours": [{"atoms": "Ti6–O5", "group": "OH(Ti), which leaves", "length_ang": 2.862, "bond_order": 0.08, "charge": -0.85, "hydrogen_bonds_accepted": 0}, {"atoms": "Ti6–O7", "group": "OH", "length_ang": 1.85, "bond_order": 0.87, "charge": -0.84, "hydrogen_bonds_accepted": 0, "angle_from_the_leaving_atom": 73}, {"atoms": "Ti6–O8", "group": "OH", "length_ang": 1.814, "bond_order": 0.98, "charge": -0.82, "hydrogen_bonds_accepted": 0, "angle_from_the_leaving_atom": 78}, {"atoms": "Ti6–O9", "group": "OH", "length_ang": 1.812, "bond_order": 0.99, "charge": -0.82, "hydrogen_bonds_accepted": 0, "angle_from_the_leaving_atom": 78}, {"atoms": "Ti6–O10", "group": "OH", "length_ang": 1.834, "bond_order": 0.96, "charge": -0.8, "hydrogen_bonds_accepted": 0, "angle_from_the_leaving_atom": 173}]}, {"point": "the products' complex", "molecules": "TiH₄O₄ + TiH₃O₄⁻", "free_energy_at_25_C_kJ_per_mol": {"ωB97M-V": -68.3, "PBE0-D3(BJ)": -72.8, "r²SCAN-D4": -74.7, "LC-ωPBE-D3(BJ)": -69.8, "ωB97M-V in C-PCM": -97.2}, "energy_without_thermal_terms_by_ωB97M-V_kJ_per_mol": -118.5, "centre": "Ti6", "centre's_charge": 1.4, "centre's_neighbours": [{"atoms": "Ti6–O5", "group": "OH(Ti), which leaves", "length_ang": 3.764, "bond_order": 0, "charge": -0.84, "hydrogen_bonds_accepted": 0}, {"atoms": "Ti6–O7", "group": "OH", "length_ang": 1.895, "bond_order": 0.73, "charge": -0.85, "hydrogen_bonds_accepted": 1}, {"atoms": "Ti6–O8", "group": "OH", "length_ang": 1.894, "bond_order": 0.73, "charge": -0.85, "hydrogen_bonds_accepted": 1}, {"atoms": "Ti6–O9", "group": "OH", "length_ang": 1.894, "bond_order": 0.73, "charge": -0.85, "hydrogen_bonds_accepted": 1}, {"atoms": "Ti6–O10", "group": "O", "length_ang": 1.666, "bond_order": 1.79, "charge": -0.8, "hydrogen_bonds_accepted": 0}]}], "barrier": {"at_25_C_kJ_per_mol": {"ωB97M-V": 31.2, "PBE0-D3(BJ)": 38.3, "r²SCAN-D4": 35.5, "LC-ωPBE-D3(BJ)": 33.1, "ωB97M-V in C-PCM": 30.8}, "range_over_the_methods_kJ_per_mol": 7.5, "that_range_as_percent_of_ωB97M-V's_barrier": 24, "by_ωB97M-V_it_runs": "from the reactants' complex to saddle 1", "its_parts_by_ωB97M-V_kJ_per_mol": {"energy_in_a_vacuum": 46.9, "the_continuum": -9.8, "zero_point_energy": -6.7, "thermal_enthalpy": -0.4, "minus_T_times_entropy": 1.2}, "the_same_rise_by_the_structures'_B3LYP-D4_kJ_per_mol": 35.6}, "rates": [{"celsius": 25, "barrier_by_ωB97M-V_kJ_per_mol": 31.2, "log10_of_the_rate_per_second_with_1_mol_per_L_of_etchant": {"ωB97M-V": 7.3, "PBE0-D3(BJ)": 6.1, "r²SCAN-D4": 6.6, "LC-ωPBE-D3(BJ)": 7.0, "ωB97M-V in C-PCM": 7.4}}, {"celsius": 80, "barrier_by_ωB97M-V_kJ_per_mol": 31.4, "log10_of_the_rate_per_second_with_1_mol_per_L_of_etchant": {"ωB97M-V": 8.2, "PBE0-D3(BJ)": 7.2, "r²SCAN-D4": 7.6, "LC-ωPBE-D3(BJ)": 8.0, "ωB97M-V in C-PCM": 8.3}}], "net_reaction": {"about": "That bond's reaction with the neutral reagent, between separate molecules in the continuum with no explicit water, each at 1 mol/L but for water, which is pure. Against eight measured equilibria, ωB97M-V's net reactions are 28 kJ/mol (109%) too favourable for the four in which HF replaces a borate's OH, and 6 (47%) off on average for the rest.", "smiles": "O + [OH][Ti]([OH])([OH])[O][Ti]([OH])([OH])[OH] >> [OH][Ti]([OH])([OH])[OH] + [OH][Ti]([OH])([OH])[OH]", "free_energy_at_25_C_kJ_per_mol": {"ωB97M-V": 10.6, "PBE0-D3(BJ)": 14.3, "r²SCAN-D4": 14.1, "LC-ωPBE-D3(BJ)": 12.0, "CCSD(T)": 25.3, "ωB97M-V in C-PCM": 9.7}, "energy_without_thermal_terms_by_ωB97M-V_kJ_per_mol": 41.7}, "starts_in_the_search": 12335, "series": ["M(OH)₃–OM(OH)₃, in which what changes is the element M", "Ti(OH)₃–OTi(OH)₃ with each etchant"], "structures_ang": {"the separate cluster": ["O -1.790 0.089 1.139", "Ti -1.067 1.429 0.166", "O -0.587 2.858 1.194", "O -2.197 2.038 -1.131", "O 0.405 0.627 -0.563", "Ti 1.207 -0.985 -0.468", "O 2.856 -0.917 0.282", "O 0.030 -1.947 0.574", "O 1.415 -1.752 -2.107", "H -1.312 -0.775 1.121", "H -0.229 2.789 2.094", "H -2.827 1.477 -1.610", "H 3.134 -0.312 0.989", "H 0.258 -2.747 1.076", "H 0.703 -1.872 -2.757"], "the reactants' complex": ["O -0.181 -2.201 1.075", "Ti 0.252 -0.544 1.768", "O -1.274 0.394 2.129", "O 1.243 -0.718 3.316", "O 1.111 0.255 0.441", "Ti 0.849 0.172 -1.437", "O -0.318 1.300 -1.884", "O 2.463 0.444 -2.339", "O 0.206 -1.579 -1.720", "O -2.175 1.872 0.013", "H -0.116 -2.229 0.094", "H -1.668 0.938 1.396", "H 2.211 -0.781 3.325", "H -1.522 1.669 -0.710", "H 2.588 1.168 -2.970", "H -0.639 -1.728 -2.169", "H -3.030 1.569 -0.328"], "saddle 1": ["O -2.537 -1.180 2.350", "Ti -1.472 -0.900 1.094", "O -2.330 -0.493 -0.547", "O -0.279 -2.332 0.761", "O -0.351 0.575 1.408", "Ti 1.336 0.877 -0.884", "O 1.808 2.214 0.304", "O 1.699 -0.822 -0.362", "O -0.318 0.996 -1.614", "O 2.509 1.235 -2.247", "H -0.399 1.142 2.191", "H -3.276 -0.306 -0.632", "H -0.165 -3.099 1.341", "H 1.347 2.269 1.155", "H 1.076 -1.456 0.080", "H -1.133 0.520 -1.304", "H 2.486 0.759 -3.093"], "the products' complex": ["O -1.387 1.255 1.155", "Ti -1.853 -0.414 0.619", "O -0.652 -1.593 1.311", "O -3.561 -0.775 1.192", "O -1.709 -0.501 -1.190", "Ti 1.870 0.494 -0.583", "O 1.150 1.856 0.521", "O 1.841 -1.124 0.400", "O 0.710 0.283 -2.065", "O 3.415 0.874 -1.075", "H -0.459 1.580 0.976", "H 0.303 -1.514 1.032", "H -4.042 -1.587 0.967", "H 1.619 2.670 0.754", "H 2.627 -1.653 0.597", "H 0.982 0.370 -2.990", "H -0.853 -0.222 -1.621"]}, "run_times": ["search by a learned potential (OrbMol-v2) plus a model of solvation, 4 runs (15 to 17 atoms): 144 to 1,256 s each on 16 vCPUs (AMD EPYC).", "convergence of saddles, with the descents to their ends, by B3LYP-D4 in C-PCM water, in PySCF (17 atoms): 464 s on 8 vCPUs (AMD EPYC).", "relaxation of the lowest candidates by B3LYP-D4 in C-PCM water, in PySCF, 3 runs (15 to 17 atoms): 220 to 415 s each on 8 vCPUs (AMD EPYC, Intel Xeon).", "vibrations by B3LYP-D4 in C-PCM water, in PySCF, 4 runs (15 to 17 atoms): 313 to 480 s each on 16 vCPUs (AMD EPYC, Intel Xeon).", "def2-TZVPD single points in PySCF, in four functionals in SMD water, and in ωB97M-V also in C-PCM and a vacuum, 7 runs (2 to 17 atoms): 11 to 752 s each on 4 vCPUs (AMD EPYC, Intel Xeon).", "search by a learned potential (OrbMol-v2) plus a model of solvation, 3 runs (2 to 9 atoms): 10 to 205 s each on 4 vCPUs (AMD EPYC, Intel Xeon).", "relaxation of the lowest candidates by B3LYP-D4 in C-PCM water, in PySCF, 3 runs (2 to 9 atoms): 13 to 163 s each on 4 vCPUs (AMD EPYC).", "vibrations by B3LYP-D4 in C-PCM water, in PySCF, 3 runs (2 to 9 atoms): 4 to 149 s each on 4 vCPUs (AMD EPYC)."]}